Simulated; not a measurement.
{"formula": "La4MnOSe6", "space_group": "P6_3mc", "property": "vacancy", "of": {"defect": "O vacancy", "charge": 0}, "method": {"name": "r²SCAN supercell, relaxed in a fixed cell", "program": "dft", "known_error": "In 25 pure metals the vacancy's energy was 0.3 eV from the measured one on average and up to 1.1 eV off, and O's in twelve oxides 0.8 eV and up to 1.9; no alloy or metallic compound was checked, and of magnetic compounds only two oxides, whose O vacancies were 0.3 and 0.9 eV too high."}, "notes": ["It is in an antiferromagnetic supercell of 72 atoms that repeats every 12.1 Å.", "In the compound the chemical potential of O is at most its element's, and wherever it is lower, the vacancy costs less by as much.", "Only the neutral defect was calculated, though in a crystal with a gap a charged one may cost less.", "The remaining notes are on the crystal's structure and ground state.", "r²SCAN can choose the wrong magnetic order, or give one to a crystal that really has none."], "caution": "The crystal's structure or ground state is in some doubt; see the notes after the results.", "structure": {"cell": {"a": 9.814, "c": 7.114}, "sites": [["La", "2b", "1/3", "2/3", 0], ["La", "6c", 0.1999, 0.8001, 0.4524], ["Mn", "2a", 0, 0, 0.2789], ["O", "2b", "1/3", "2/3", 0.3362], ["Se", "6c", 0.1247, 0.8753, 0.0552], ["Se", "6c", 0.47, 0.53, 0.7373]], "relaxed_in": "r²SCAN", "starting_structure": "a measured one from the Crystallography Open Database"}, "values": {"formation_energy_with_its_atom_put_in_its_element_eV": 6.81, "the_same_with_no_atom_moved_eV": 6.96, "element_as": "O₂ molecules", "change_of_net_moment_muB": 0.0}, "ground_state": {"method": "r²SCAN", "program": "dft", "energy_above_hull_meV_per_atom": 5, "magnetic_order": "antiferromagnetic"}, "notes_on_the_results": {"notes": ["Relaxing moves the nearest atoms: 4 La by 0.05 Å outwards on average.", "The crystal's gap in r²SCAN is 1.94 eV, and the vacancy leaves 2.0 electrons in it, about 1.3 eV above the valence band.", "A learned potential (PET-OMat) gave DFT its first guess, and found no other low minimum by pushing the atoms around this vacancy.", "The remaining notes are on the crystal's structure and ground state.", "Without a U, the gap in r²SCAN of a compound with moments on an open d shell can be several times too narrow."]}, "run_times": {"this_property": ["The learned potential PET-OMat, relaxations of a supercell with a vacancy (71 atoms, 1 defect position): 41 s on 16 vCPUs (AMD EPYC).", "r²SCAN relaxation in a fixed cell, 2 runs (4 k-points, spin-polarised, 6 steps): 57 s (72 atoms) and 91 s (71 atoms) on 16 vCPUs (AMD EPYC).", "r²SCAN single point, 3 runs (spin-polarised): from 44 s (24 atoms, 81 k-points) to 3.3 min (71 atoms, 3×3×3 k-mesh) on 16 vCPUs (AMD EPYC), summing to 5.2 min.", "r²SCAN single point (24 atoms, 12 k-points, spin-polarised): 24 s on 4 vCPUs (AMD EPYC).", "Together these used 2.3 vCPU-hours.", "Its runs, timed or not, include those on the perfect crystal, but not any shared ones behind its element's energy."]}}